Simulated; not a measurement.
{"formula": "GaVO4", "space_group": "C2/m", "property": "refractive index and optical absorption", "method": {"name": "r²SCAN by independent particles, moved to HSE06's gap, without excitons, local fields, phonons or spin–orbit coupling", "program": "dft", "known_error": "In our tests on 54 crystals with direct gaps over 1.2 eV, it missed the refractive index measured below the gap by 3% on average, while Abbe numbers were about a quarter too high, and absorption near the edge was often only half the measured."}, "notes": ["The onsets share the error of HSE06's gap. In our tests on 25 oxides of early transition metals to which it gave 2 to 4 eV, HSE06 missed the measured gap, mostly an edge of absorption, by 0.4 eV on average, and was usually too wide.", "Coordinates of k are in the reciprocal axes of the conventional cell.", "The remaining notes are on the crystal's structure and ground state.", "In our tests on thirteen oxides of pentavalent V, the gap in r²SCAN was from 13% narrower than the measured one to 30% wider, and more often wider."], "values": {"refractive_index_at_long_wavelengths": 2.22, "electronic_permittivity": 4.92, "refractive_index_at_589_nm": 2.32, "refractive_index_at_589_nm_by_polarisation": {"at 29° from c": 2.21, "along b": 2.37, "at 47° from a": 2.38}, "birefringence_at_long_wavelengths": 0.147, "birefringence_at_589_nm": 0.17, "abbe_number": 16, "onset_of_direct_absorption_at_1_per_μm_eV": 3.84, "onset_above_band_gap_eV": 0.13, "onset_of_direct_absorption_at_10_per_μm_eV": 3.99, "direct_absorption_at_589_nm_per_μm": 0, "efficiency_of_an_ideal_solar_cell_0.5_μm_thick_by_direct_absorption_percent": 0.2}, "structure": {"cell": {"a": 12.028, "b": 3.615, "c": 6.548, "beta": 107.58}, "sites": [["Ga", "4i", 0.1991, 0, 0.3076], ["V", "4i", 0.0996, 0, 0.7348], ["O", "4i", 0.0488, 0, 0.3491], ["O", "4i", 0.1366, 0, 0.9978], ["O", "4i", 0.2557, 0, 0.6515], ["O", "4i", 0.3712, 0, 0.3046]], "relaxed_in": "r²SCAN", "starting_structure": "a calculated one from the Alexandria database"}, "ground_state": {"method": "r²SCAN", "program": "dft", "energy_above_hull_meV_per_atom": 24, "magnetic_order": "none"}, "notes_on_the_results": {"notes": ["Every transition is moved up by 1.16 eV, which makes the least direct gap 3.84 eV, as in HSE06. The band gap in HSE06 is 3.71 eV, and without phonons nothing is absorbed between the two.", "The transition across r²SCAN's least direct gap, at a point near k = (0.97, 0.42, −0.14), is weak: its Kane energy 2|p|²/m is 0.07 eV, as a mean over polarisations. No transition at that point up to 3.0 eV higher has a mean Kane energy of 1 eV.", "Some polarisation reaches 1 per μm at 3.84 eV, and at 3.95 eV all of them do, a spread of 0.11 eV. The first polarisation lies at 4° from a and the last perpendicular to the ab plane, 87° apart.", "Up to 11 eV, the mean ε₂, smoothed, has peaks of 7.1 at 4.8 eV and 7.1 at 7.3 eV.", "The remaining notes are on the crystal's structure and ground state.", "The crystal lies 24 meV per atom above another structure of this formula, one built by analogy with a form of InVO₄, in space group Cmcm."]}, "run_times": {"this_property": ["HSE06 single point with band energies (12 atoms, 80 k-points, bands at 9 k-points): 20 s on 16 vCPUs (AMD EPYC).", "r²SCAN single point with independent-particle optics, 2 runs (12 atoms, 135 k-points): 17 s (1 k-point for the optics, 29 empty bands) and 4.0 min (42 empty bands) on 4 vCPUs (AMD EPYC).", "Together these used 23 vCPU-minutes."]}}